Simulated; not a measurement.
{"formula": "CsPbCl3", "space_group": "Pm-3m", "property": "the gap and the moments in a hybrid functional", "method": {"name": "a hybrid functional, starting from the crystal as relaxed in r²SCAN+rVV10", "program": "dft", "settings": {"hybrid": "r2SCAN0"}, "run_in": "r²SCAN0", "as_run": ["The DFT code calculated the crystal as relaxed in r²SCAN+rVV10, with no atom moved, in r²SCAN0, which has 25% exact exchange at every range, with the rest of exchange and correlation from r²SCAN."], "in_general": "Bands and any moments are made self-consistent in the hybrid from the ground state's magnetic order, with atoms held and without spin–orbit coupling. The less a crystal screens, the more exact exchange it needs. In our tests against 125 nonmagnetic solids' measured gaps, HSE06 was mostly nearer where PBE0 gave under 5 eV, which averaged 0.5 too wide. PBE0 was nearer above. Beyond 6.5 eV both fell short. The DFT code gives the levels and the moments, and our own scripts find the band edges among them.", "caveats": ["Spin–orbit coupling, which is left out, may narrow this gap. In our tests on 186 insulators with lead, pooled over methods from PBE and r²SCAN to hybrids and G₀W₀, it took 0.3 eV off the gap in the median, and up to 1.4."]}, "notes": ["The DFT code calculated the crystal as relaxed in r²SCAN+rVV10, with no atom moved, in r²SCAN0, which has 25% exact exchange at every range, with the rest of exchange and correlation from r²SCAN."], "values": {"band_gap_by_r²SCAN0_in_eV": 3.55}, "structure": {"cell": {"a": 5.627}, "sites": [["Cs", "1a", 0, 0, 0], ["Pb", "1b", 0.5, 0.5, 0.5], ["Cl", "3c", 0, 0.5, 0.5]], "relaxed_in": "r²SCAN+rVV10", "starting_structure": "a calculated one from the Materials Project"}, "notes_on_the_results": {"notes": ["Band gap (r²SCAN0): 3.55 eV, direct, at R. Spin–orbit coupling, which is left out, may narrow this gap. In our tests on 186 insulators with lead, pooled over methods from PBE and r²SCAN to hybrids and G₀W₀, it took 0.3 eV off the gap in the median, and up to 1.4. r²SCAN+rVV10's own gap is 2.31 eV, and direct."]}, "run_times": {"this_calculation": ["r²SCAN0 single point (5 atoms, 54 k-points): 15 s on 16 vCPUs (Intel Xeon)."]}}